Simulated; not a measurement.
{"formula": "Bi3AsS6", "space_group": "Cmc2_1", "property": "Bader charges", "method": {"name": "r²SCAN+rVV10, with Bader's analysis of the density", "program": "our DFT code", "known_error": "In our tests on over 100 crystals, our DFT code's and VASP's mean charges of an element differed by 0.01 e in the median, and by about 0.3 e at most, in perchlorates, where our DFT code's match a calculation with all the electrons."}, "notes": ["Sites are numbered by element in the order of the structure's list, and are given only where an element's atoms differ by 0.05 e or more.", "A Bader charge is not an oxidation state: in a salt it's usually smaller, and in an alloy it also counts how the atoms share the space.", "Our own script averages the atoms' charges, and gives any maximum of the density on a bond between two like atoms of a non-metal or metalloid to those atoms.", "The values leave out spin–orbit coupling.", "The remaining notes are on the crystal's structure and ground state.", "Without spin–orbit coupling, the gap in r²SCAN+rVV10 of a compound of Pb, Bi or Po can be far wider than the real one, as it is in PbTe and Bi₂Te₃.", "With spin–orbit coupling a gap in r²SCAN+rVV10 is usually too narrow, so it needn't be nearer the real one than the gap without."], "values": {"mean_charges_e": {"Bi": 1.41, "As": 0.9, "S": -0.86}, "charges_of_unlike_sites_e": {"S1": -0.88, "S2": -0.82, "S3": -0.8, "S4": -0.92}, "mean_basin_volumes_Å3": {"Bi": 22.6, "As": 19.6, "S": 28.0}}, "structure": {"cell": {"a": 10.864, "b": 13.618, "c": 6.904}, "sites": [["Bi", "4a", 0, 0.1069, 0], ["Bi", "8b", 0.192, 0.3888, 0.025], ["As", "4a", 0, 0.3324, 0.5966], ["S", "4a", 0, 0.2688, 0.2079], ["S", "4a", 0, 0.4721, 0.8176], ["S", "8b", 0.1556, 0.2451, 0.7356], ["S", "8b", 0.169, 0.0266, 0.2393]], "relaxed_in": "r²SCAN+rVV10", "starting_structure": "a calculated one from the Alexandria database"}, "ground_state": {"method": "r²SCAN+rVV10", "program": "our DFT code", "energy_above_hull_meV_per_atom": 89, "magnetic_order": "none"}, "run_times": {"this_property": ["Our DFT code, r²SCAN+rVV10 single point with Bader charges (20 atoms, 90 k-points): 23 s on 16 vCPUs (AMD EPYC)."]}}